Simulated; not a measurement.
{"formula": "SbPSe3", "space_group": "Pnma", "property": "Mössbauer parameters", "of": {"nucleus": "121Sb"}, "method": {"name": "r²SCAN+rVV10", "program": "dft", "known_error": "In our tests its isomer shifts missed 16 measured ones by 0.5 mm/s on average, and its quadrupole couplings missed 83 measured ones of various elements, three of them Sb's, by 10% in the median."}, "notes": ["The parameters are for atoms at rest. Velocities are for the γ ray of 37.13 keV. The coupling is eQVzz, for the ground level's tabulated quadrupole moment Q of −543 mb (Stone, IAEA, INDC(NDS)-0833, 2021).", "The isomer shift is against InSb, from the density at the nucleus by a straight line that is fitted to the measured shifts of 16 sites. In our tests that line put InSb itself at +0.47 mm/s, and not at zero. How well it ranks similar crystals hasn't been tested.", "Spin–orbit coupling is left out, which can move the gradients at and beside Sb. In our tests it moved some heavy elements' by next to nothing, and Bi's in Bi₂Se₃ by over half."], "caution": "The crystal's structure or ground state is in some doubt; see the notes after the results.", "structure": {"cell": {"a": 9.251, "b": 3.777, "c": 14.223}, "sites": [["Sb", "4c", 0.0451, 0.25, 0.1405], ["P", "4c", 0.1398, 0.25, 0.5438], ["Se", "4c", 0.0147, 0.25, 0.3935], ["Se", "4c", 0.1773, 0.25, 0.9774], ["Se", "4c", 0.2833, 0.25, 0.7119]], "relaxed_in": "r²SCAN+rVV10", "starting_structure": "a calculated one from the Alexandria database"}, "values": {"sites": {"Sb": {"isomer_shift_mm_per_s": -4.99, "quadrupole_coupling_mm_per_s": 9.07, "Vzz_1e21_V_per_m2": -20.7, "asymmetry": 0.16, "Vzz_axis": "at 39° to its shortest bond (to Se)"}}}, "ground_state": {"method": "r²SCAN+rVV10", "program": "dft", "energy_above_hull_meV_per_atom": 92, "magnetic_order": "none"}, "notes_on_the_results": {"notes": ["By Löwdin's projections, Sb's valence shell holds 1.86 s and 2.58 p electrons, of which the p orbital along the axis of Vzz holds 0.99 electrons, and the two across it 0.79 each on average. These counts move charge from anions to cations, so they compare only between sites with like neighbours, and to about 0.03 electron. In our tests an imbalance of under 0.2 electron followed the gradient poorly. In a few test crystals an s electron was worth about −19 mm/s of shift, and a p electron +1.", "The remaining notes are on the crystal's structure and ground state.", "In r²SCAN+rVV10, a gap as narrow as this crystal's is often half the real one, or less."]}, "run_times": {"this_property": ["r²SCAN+rVV10 single point with electric field gradients (20 atoms, 84 k-points): 14 s on 16 vCPUs (AMD EPYC).", "r²SCAN+rVV10 single point (20 atoms, 84 k-points): 20 s on 16 vCPUs (AMD EPYC).", "Together these used 9.1 vCPU-minutes."]}}